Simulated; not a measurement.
{"formula": "CeBr2Cl", "space_group": "P2_1/m", "property": "electric field gradients and quadrupole couplings", "method": {"name": "r²SCAN+U (U = 1 eV on Ce)", "program": "dft", "known_error": "In our tests on 74 crystals, none a known magnet or with a U, 83 quadrupole couplings lay typically 10% from the measured ones, but small ones can be far off, and in four salts with nearly degenerate d orbitals Fe's Mössbauer splittings were mostly 1.6 to 3 times too large."}, "notes": ["The gradients are for atoms at rest. Vzz is the tensor's principal value of largest size. A coupling is the size of eQVzz/h, for the isotope's tabulated quadrupole moment Q (Stone, IAEA, INDC(NDS)-0833, 2021). A site's number counts its element's sites in the structure's order.", "Spin–orbit coupling is left out, which can move the gradients at and beside Ce. In our tests it moved some heavy elements' by next to nothing, and Bi's in Bi₂Se₃ by over half.", "The gradients are those of the magnetic state, whose order, uneven filling of the orbitals or slight distortion can give a site a gradient or an asymmetry that the structure's symmetry forbids. Where it makes a site's atoms differ, the largest is given. An NQR line leaves out the hyperfine field of that order, which would split it.", "The remaining notes are on the crystal's structure and ground state.", "In our tests on UO₂, CeO₂ and CeF₃, the gap in r²SCAN+U was about 1 to 3 eV too narrow (against the measured gaps in Chen and Kaltsoyannis, J. Phys. Chem. C 126, 11426, 2022; Lukens et al., Chemical Science, 2023; and Itoh et al., Journal of Luminescence, 2009).", "r²SCAN+U can choose the wrong magnetic order, or give one to a crystal that really has none."], "caution": "The crystal's structure or ground state is in some doubt; see the notes after the results.", "structure": {"cell": {"a": 7.665, "b": 4.393, "c": 7.854, "beta": 116.83}, "sites": [["Ce", "2e", 0.1632, 0.25, 0.3329], ["Br", "2e", 0.1216, 0.25, 0.9094], ["Br", "2e", 0.5757, 0.25, 0.7039], ["Cl", "2e", 0.8186, 0.25, 0.4144]], "relaxed_in": "r²SCAN+U (U = 1 eV on Ce)", "starting_structure": "a calculated one from the Open Quantum Materials Database"}, "values": {"sites": {"Ce": {"Vzz_1e21_V_per_m2": null}, "Br1": {"Vzz_1e21_V_per_m2": -8.91, "asymmetry": 0.54, "isotope": "79Br", "quadrupole_coupling_size_MHz": 66.5, "highest_NQR_line_MHz": 34.9}, "Br2": {"Vzz_1e21_V_per_m2": -9.02, "asymmetry": 0.54, "isotope": "79Br", "quadrupole_coupling_size_MHz": 67.3, "highest_NQR_line_MHz": 35.3}, "Cl": {"Vzz_1e21_V_per_m2": -4.98, "asymmetry": 0.41, "Vzz_axis": "at 72° to its shortest bond (to Ce)", "isotope": "35Cl", "quadrupole_coupling_size_MHz": 9.84, "highest_NQR_line_MHz": 5.06}}}, "ground_state": {"method": "r²SCAN+U", "program": "dft", "energy_above_hull_meV_per_atom": 0, "magnetic_order": "ferromagnetic", "kind_of_order_is_decided_in_this_method": false}, "notes_on_the_results": {"notes": ["In 10²¹ V/m², Vzz comes out as −4.22 (asymmetry 0.52) at Ce. That isn't given as a value, since the f shell may be partly filled, and this calculation can't be relied on for which of its orbitals are filled.", "By Löwdin's projections, Cl's p orbital along the axis of Vzz holds 1.87 electrons, and the two across it 1.78 each on average. These counts move charge from anions to cations, so they compare only between sites with like neighbours, and to about 0.03 electron. In our tests an imbalance of under 0.2 electron followed the gradient poorly.", "The remaining notes are on the crystal's structure and ground state.", "The magnetic order is undecided, since the lowest states are too close to rank with confidence.", "The gap depends on the order: in r²SCAN+U and on the same k-points, another state, with opposed spins and no net moment, has a gap that is 0.08 eV wider.", "The electrons with a U may settle in several states, and this is the lowest that a search found in this cell."]}, "run_times": {"this_property": ["r²SCAN+U single point with electric field gradients (8 atoms, 180 k-points, spin-polarised): 67 s on 16 vCPUs (Intel Xeon).", "r²SCAN+U single point (8 atoms, 180 k-points, spin-polarised): 87 s on 16 vCPUs (Intel Xeon).", "Together these used 41 vCPU-minutes."]}}